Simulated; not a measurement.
{"formula": "Y2CuAu3Si4", "space_group": "P-4m2", "property": "orbital make-up of the electronic states", "method": {"name": "r²SCAN, with Löwdin's projections of the states", "program": "our DFT code", "known_error": "In our tests on 61 crystals, our DFT code and VASP agreed within 0.05 eV on a centre and 1 point on a share nine times in ten, but another choice of orbitals often changes a share by 10 to 60% of itself, and typically moves a centre by 0.1 eV, or by 0.3 for an early metal's d and 0.7 for a metal's p."}, "notes": ["Our DFT code projects the states on free atoms' orbitals, made orthogonal by Löwdin's method, and our own script averages over energy, so counts and shares are approximate.", "A shell's centre is the mean energy of the middle 80% of its filled states, over all its element's atoms, and its marks are the means around their 10% and 90% points. Its count includes its share of the bonds, so a formally empty shell has one too.", "Energies are from the Fermi level, and states are counted down to −12 eV, or −17 for Y 4d and Si 3p. A shell may have gaps between its marks, so its centre is a mean and needn't be a level. Weight in a distant band can pull a mark far out, and the centre too.", "Densities of states are of both spins, and are converged to about 5%, except beside narrow peaks and in dips. Those at the Fermi level are averaged over about 0.1 eV, so beside a steep edge they take in its tail.", "The rest of the states lies in shells that aren't named, such as most elements' outer s, or in no orbital, as between the atoms. Most metals' empty p shells aren't projected on, so their neighbours' counts and shares take in part of that weight.", "The d shell of Y is wide enough to take in part of the neighbours' states, so its weight in the filled states and at the Fermi level can be too high.", "These states are calculated without spin–orbit coupling, which would split Au 5d."], "values": {"filled_shells": {"Y 4d": {"electrons_per_atom": 2.2, "centre_eV": -3.01, "lower_mark_eV": -8.2, "upper_mark_eV": -0.5}, "Cu 3d": {"electrons_per_atom": 9.7, "centre_eV": -3.54, "lower_mark_eV": -4.5, "upper_mark_eV": -2.3}, "Au 5d": {"electrons_per_atom": 9.5, "centre_eV": -6.27, "lower_mark_eV": -7.6, "upper_mark_eV": -4.1}, "Si 3p": {"electrons_per_atom": 3.1, "centre_eV": -4.1, "lower_mark_eV": -8.0, "upper_mark_eV": -1.0}}, "states_at_the_fermi_level_per_eV_per_atom": 0.25, "mean_states_per_eV_per_atom_in_ranges_from_the_fermi_level": {"−1.5 to 0 eV": 0.36, "−0.3 to 0 eV": 0.29, "0 to 0.3 eV": 0.26, "0 to 1.5 eV": 0.29}, "shares_at_the_fermi_level_percent": {"Si 3p": 38, "Y 4d": 29, "Au 5d": 11, "Cu 3d": 4, "the rest": 18}, "states_at_the_fermi_level_per_eV_per_atom_of_its_element": {"Y 4d": 0.35, "Cu 3d": 0.096, "Au 5d": 0.092, "Si 3p": 0.24}}, "structure": {"cell": {"a": 4.073, "c": 10.774}, "sites": [["Y", "2g", 0, 0.5, 0.2311], ["Cu", "1a", 0, 0, 0], ["Au", "1b", 0.5, 0.5, 0], ["Au", "2g", 0, 0.5, 0.6427], ["Si", "1c", 0.5, 0.5, 0.5], ["Si", "1d", 0, 0, 0.5], ["Si", "2g", 0, 0.5, 0.8687]], "relaxed_in": "r²SCAN", "starting_structure": "a calculated one from the Alexandria database"}, "ground_state": {"method": "r²SCAN", "program": "our DFT code", "energy_above_hull_meV_per_atom": 58, "magnetic_order": "none"}, "notes_on_the_results": {"notes": ["Within 1.5 eV of the Fermi level the density of states, per eV and atom and averaged over about 0.1 eV, is highest (0.61) at the upper end of that range. Within 1.5 eV of the Fermi level it is lowest (0.091) at +0.80 eV."]}, "run_times": {"this_property": ["Our DFT code, r²SCAN single point with density of states (10 atoms, 324 k-points, 1,536-point k-mesh for the density of states): 25 s on 16 vCPUs (AMD EPYC)."]}}